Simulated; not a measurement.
{"formula": "BaGaSn3", "space_group": "I4mm", "property": "orbital make-up of the electronic states", "method": {"name": "r²SCAN, with Löwdin's projections of the states", "program": "our DFT code", "known_error": "In our tests on 61 crystals, our DFT code and VASP agreed within 0.05 eV on a centre and 1 point on a share nine times in ten, but another choice of orbitals often changes a share by 10 to 60% of itself, and typically moves a centre by 0.1 eV, or by 0.3 for an early metal's d and 0.7 for a metal's p."}, "notes": ["Our DFT code projects the states on free atoms' orbitals, made orthogonal by Löwdin's method, and our own script averages over energy, so counts and shares are approximate.", "A shell's centre is the mean energy of the middle 80% of its filled states, over all its element's atoms, and its marks are the means around their 10% and 90% points. Its count includes its share of the bonds, so a formally empty shell has one too.", "Energies are from the Fermi level, and states are counted down to −17 eV. A shell may have gaps between its marks, so its centre is a mean and needn't be a level. Weight in a distant band can pull a mark far out, and the centre too.", "Densities of states are of both spins, and are converged to about 5%, except beside narrow peaks and in dips. Those at the Fermi level are averaged over about 0.1 eV, so beside a steep edge they take in its tail.", "The rest of the states lies in shells that aren't named, such as most elements' outer s, or in no orbital, as between the atoms. Most metals' empty p shells aren't projected on, so their neighbours' counts and shares take in part of that weight.", "The empty d shell of Ba is projected on for the shares, and not for the counts.", "The d shell of Ba is wide enough to take in part of the neighbours' states, so its weight at the Fermi level can be too high.", "These states are calculated without spin–orbit coupling, which would split Ba 5p and Sn 5p.", "The remaining notes are on the crystal's structure and ground state.", "r²SCAN puts grey tin, the reference for Sn, about 0.1 eV per atom too far below white tin, the metal (against the real difference in Mehl et al., arXiv:2010.07168). So a metal's formation energy can be about 0.1 eV too high for each Sn atom, as our fit to measured intermetallics also finds, with a wide scatter. That changes its energy above the hull only where elemental Sn is a competing phase."], "values": {"filled_shells": {"Ba 5p": {"electrons_per_atom": 6.0, "centre_eV": -14.46, "lower_mark_eV": -14.5, "upper_mark_eV": -14.2}, "Ga 4s": {"electrons_per_atom": 1.2, "centre_eV": -6.63, "lower_mark_eV": -9.7, "upper_mark_eV": -2.5}, "Ga 4p": {"electrons_per_atom": 2.3, "centre_eV": -3.66, "lower_mark_eV": -8.5, "upper_mark_eV": -0.9}, "Sn 5s": {"electrons_per_atom": 1.5, "centre_eV": -7.29, "lower_mark_eV": -9.9, "upper_mark_eV": -2.6}, "Sn 5p": {"electrons_per_atom": 2.8, "centre_eV": -2.97, "lower_mark_eV": -7.8, "upper_mark_eV": -0.7}}, "states_at_the_fermi_level_per_eV_per_atom": 0.37, "mean_states_per_eV_per_atom_in_ranges_from_the_fermi_level": {"−1.5 to 0 eV": 0.4, "−0.3 to 0 eV": 0.37, "0 to 0.3 eV": 0.36, "0 to 1.5 eV": 0.54}, "shares_at_the_fermi_level_percent": {"Sn 5p": 56, "Ba 5d": 16, "Sn 5s": 10, "Ga 4p": 9, "Ga 4s": 5, "the rest": 5}, "states_at_the_fermi_level_per_eV_per_atom_of_its_element": {"Ba 5d": 0.29, "Ga 4s": 0.083, "Ga 4p": 0.17, "Sn 5s": 0.061, "Sn 5p": 0.34}}, "structure": {"cell": {"a": 5.343, "c": 10.378}, "sites": [["Ba", "2a", 0, 0, 0], ["Ga", "2a", 0, 0, 0.3514], ["Sn", "2a", 0, 0, 0.6162], ["Sn", "4b", 0, 0.5, 0.2518]], "relaxed_in": "r²SCAN", "starting_structure": "a calculated one from the Alexandria database"}, "ground_state": {"method": "r²SCAN", "program": "our DFT code", "energy_above_hull_meV_per_atom": 61, "magnetic_order": "none"}, "notes_on_the_results": {"notes": ["Within 1.5 eV of the Fermi level the density of states, per eV and atom and averaged over about 0.1 eV, is highest (0.79) at +1.20 eV. Within 1.5 eV of the Fermi level it is lowest (0.35) at +0.10 eV.", "The remaining notes are on the crystal's structure and ground state.", "The crystal's relaxation began in space group Cm with 5 atoms in the primitive cell, and ended within 0.03 Å of the higher symmetry of space group I4mm."]}, "run_times": {"this_property": ["Our DFT code, r²SCAN single point with density of states, 2 runs (5 atoms, 8×8×8 k-mesh, 14×14×14 k-mesh for the density of states): 33 to 39 s each on 16 vCPUs (AMD EPYC).", "Of these, the runs added for the analysis of the shells (methods run: r²SCAN) used 10 vCPU-minutes.", "Of these, the runs added for the analysis of the Fermi level (methods run: r²SCAN) used 8.8 vCPU-minutes.", "A calculation may also rest on runs that weren't added for it."]}}